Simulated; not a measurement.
{"formula": "LiTbCu2P2", "space_group": "P-3m1", "property": "phonon-limited electrical resistivity", "method": {"name": "Harmonic phonons and their coupling to the electrons by linear response in r²SCAN, without spin–orbit coupling, and then the Boltzmann equation, whose result our own script scales to the converged plasma energy", "program": "our DFT code", "known_error": "In our tests it gave 0.35 to 1.6 times the measured resistivities of 37 compounds, and typically 0.85 times, but no crystal in those tests has 4f moments."}, "notes": ["The mesh of phonons stands for a supercell 12 Å wide. The electrons' smearing of 0.4 eV, with which the phonons were calculated, can hide a weak charge-density wave. For the sums over the Fermi surface, the phonons and their coupling were interpolated onto a much denser mesh.", "The resistivity that is given without an axis is the inverse of the conductivity's mean over directions, the mean free path is a mean too, and the plasma energy a root mean square.", "The 4f moments of Tb, which would scatter the carriers too, are left out.", "In our tests on 20 superconductors, λ in r²SCAN was typically 1.5 times the value inferred from experiment.", "The remaining notes are on the crystal's structure and ground state.", "Tb is calculated as trivalent, with its 4f electrons held in the core, so their moment and levels are left out. Its PAW file is pslibrary's, regenerated with an added f projector that was set by agreement with VASP."], "structure": {"cell": {"a": 3.966, "c": 6.604}, "sites": [["Li", "1a", 0, 0, 0], ["Tb", "1b", 0, 0, 0.5], ["Cu", "2d", "1/3", "2/3", 0.1696], ["P", "2d", "1/3", "2/3", 0.7641]], "relaxed_in": "r²SCAN", "starting_structure": "a calculated one from the Materials Project"}, "values": {"resistivity_300K_microohm_cm": 37, "resistivity_by_axis_300K_microohm_cm": {"a": 37, "c": 37}, "resistivity_rise_300K_percent_per_K": 0.37, "resistivity_77K_microohm_cm": 5.8, "resistivity_of_8nm_wire_along_best_of_three_axes_300K_microohm_cm": 140, "current_weighted_mean_free_path_300K_nm": 24, "drude_lifetime_300K_fs": 34, "electronic_thermal_conductivity_by_wiedemann_franz_300K_W_per_m_K": 20, "plasma_energy_eV": 2.0, "plasma_energy_by_axis_eV": {"a": 1.9, "c": 2.1}, "root_mean_square_fermi_speed_1e6_m_per_s": 0.64, "states_of_both_spins_at_fermi_level_per_eV_per_atom": 0.05, "electron_phonon_coupling_lambda": 0.12, "transport_electron_phonon_coupling": 0.13, "phonon_energy_below_which_half_of_the_transport_coupling_lies_meV": 15, "phonon_energy_below_which_half_of_the_resistivity_at_77K_lies_meV": 12}, "ground_state": {"method": "r²SCAN", "program": "our DFT code", "energy_above_hull_meV_per_atom": 0, "magnetic_order_without_4f_moments": "none"}, "notes_on_the_results": {"notes": ["In μΩ cm, the resistivity is 1207 times the transport coupling, λ_tr, over the square of the plasma energy in eV, times 0.94 for how fully 300 K excites the phonons, and times 0.96 for the rest: the current favours the states that scatter least, and the bands change within kT of the Fermi level. The rise with temperature and the value at 77 K are by Ziman's formula, which at 77 K lay 10 to 80% above the full Boltzmann equation in our tests.", "The wire is a square one along c, the best of three directions at right angles, whose walls scatter every electron diffusely. Wires in other directions may differ: in our two tests on cubic metals, they gave up to 7% more in NiAl, and about twice as much in ReO₃.", "The mean free path isn't scaled to the converged plasma energy, and its convergence with the mesh for the Fermi surface wasn't checked. With an eighth of the points on the mesh for the Fermi surface, the resistivity comes out 2% lower, and changes by up to 2% along single directions, and the wire's differs by under 1%. The full mesh's density of states is within 3% of the converged one. The phonons' own mesh wasn't refined. At q = (0.5, 0, 0) and q = (0.5, 0, 0.5) in the reciprocal axes of the cell that is given, where a distortion would double the primitive cell, the phonons are merely interpolated, so an instability there could be missed."]}, "run_times": {"this_property": ["Our DFT code, r²SCAN single point, 2 runs (6 atoms): 6 s (144 k-points) and 11 s (1,176 k-points) on 4 vCPUs (AMD EPYC).", "Our DFT code, r²SCAN relaxation (6 atoms, 450 k-points, 4 steps): 12 s on 4 vCPUs (AMD EPYC).", "Our DFT code, r²SCAN DFPT electron–phonon coupling with its ground state, Boltzmann resistivity and Eliashberg equations (6 atoms, 486 k-points, 18-point q-mesh, 9,216-point fine k- and q-mesh): 17 min on 60 vCPUs (Intel Xeon).", "Together these used 17 vCPU-hours."]}}